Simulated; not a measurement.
{"formula": "RuOBrCl", "space_group": "Imm2", "property": "band gap", "method": {"name": "HSE06, without phonons or spin–orbit coupling", "program": "dft", "known_error": "In our one test on a magnet of a 4d or 5d metal HSE06's gap was about 2 eV wider than the measured one, and in 44 magnetic insulators of 3d metals it missed by 0.7 eV on average."}, "notes": ["Whether the gap is direct is judged in the zone of the magnetic cell, which is twice as large as the crystal's primitive cell and folds its bands.", "An atomic sphere holds only a third to three quarters of a 4d or 5d ion's spin.", "The remaining notes are on the crystal's structure and ground state.", "r²SCAN+rVV10 can choose the wrong magnetic order, or give one to a crystal that really has none."], "caution": "The crystal's structure or ground state is in some doubt; see the notes after the results.", "structure": {"cell": {"a": 3.623, "b": 3.67, "c": 11.656}, "sites": [["Ru", "2a", 0, 0, 0], ["O", "2b", 0, 0.5, 0.001], ["Br", "2b", 0, 0.5, 0.3514], ["Cl", "2b", 0, 0.5, 0.6375]], "relaxed_in": "r²SCAN+rVV10", "starting_structure": "a calculated one from the Open Quantum Materials Database"}, "values": {"band_gap_eV": 1.98, "gap_type": "direct", "least_direct_gap_eV": 1.98, "sizes_of_the_largest_moments_within_atomic_spheres_μB": {"Ru": 0.79}}, "ground_state": {"method": "r²SCAN+rVV10", "program": "dft", "energy_above_hull_meV_per_atom": 3, "band_gap_eV": 0.82, "magnetic_order": "antiferromagnetic"}, "notes_on_the_results": {"notes": ["The remaining notes are on the crystal's structure and ground state.", "The ground state leaves out spin–orbit coupling, which is strong on Ru, and can change or remove the moments, and with them the order and any gap."]}, "run_times": {"this_property": ["HSE06 single point with band energies (8 atoms, 60 k-points, bands at 8 k-points, spin-polarised): 48 s on 16 vCPUs (Intel Xeon)."]}}